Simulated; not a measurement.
{"formula": "Li7N2H", "space_group": "R-3m", "property": "orbital make-up of the electronic states", "method": {"name": "r²SCAN, with Löwdin's projections of the states", "program": "our DFT code", "known_error": "In our tests on 61 crystals, our DFT code and VASP agreed within 0.05 eV on a centre and 1 point on a share nine times in ten, but another choice of orbitals often changes a share by 10 to 60% of itself, and typically moves a centre by 0.1 eV, or by 0.3 for an early metal's d and 0.7 for a metal's p."}, "notes": ["Our DFT code projects the states on free atoms' orbitals, made orthogonal by Löwdin's method, and our own script averages over energy, so counts and shares are approximate.", "A shell's centre is the mean energy of the middle 80% of its filled states, over all its element's atoms, and its marks are the means around their 10% and 90% points. Its count includes its share of the bonds, so a formally empty shell has one too.", "What a shell has below the lowest energy that is counted, as in the 2s bands of N, O and F, is left out, so its count can be short.", "Energies are from the valence-band top, and states are counted down to −12 eV. A shell may have gaps between its marks, so its centre is a mean and needn't be a level. Weight in a distant band can pull a mark far out, and the centre too.", "The shares of the highest filled and the lowest empty state are means over any states that are degenerate with them. Those within 0.3 eV can differ, since a flatter band nearby can outweigh that state.", "The remaining notes are on the crystal's structure and ground state.", "The gap in r²SCAN is typically 20 to 30% too narrow, by our tests."], "caution": "Some of these results are doubtful; see the notes after them.", "structure": {"cell": {"a": 3.541, "c": 29.356}, "sites": [["Li", "3a", 0, 0, 0], ["Li", "6c", 0, 0, 0.1302], ["Li", "6c", 0, 0, 0.2757], ["Li", "6c", 0, 0, 0.4075], ["N", "6c", 0, 0, 0.0657], ["H", "3b", 0, 0, 0.5]], "relaxed_in": "r²SCAN", "starting_structure": "a calculated one from the Alexandria database"}, "values": {"filled_shells": {"N 2p": {"electrons_per_atom": 5.0, "centre_eV": -1.16, "lower_mark_eV": -2.0, "upper_mark_eV": -0.5}, "H 1s": {"electrons_per_atom": 1.5, "centre_eV": -4.0, "lower_mark_eV": -4.8, "upper_mark_eV": -2.6}}, "shares_within_0.3_eV_of_the_valence_band_top_percent": {"N 2p": 95, "the rest": 5}, "shares_within_0.3_eV_of_the_conduction_band_bottom_percent": {"N 2p": 4, "H 1s": 1, "the rest": 95}, "shares_of_the_highest_filled_state_percent": {"N 2p": 97, "the rest": 3}, "shares_of_the_lowest_empty_state_percent": {"N 2p": 2, "the rest": 98}}, "ground_state": {"method": "r²SCAN", "program": "our DFT code", "energy_above_hull_meV_per_atom": 35, "magnetic_order": "none"}, "notes_on_the_results": {"notes": ["The rest of the states lies in shells that aren't named, such as most elements' outer s, or in no orbital, as between the atoms. At the conduction-band bottom it is so large that the named shells are a poor description. Most metals' empty p shells aren't projected on, so their neighbours' counts and shares take in part of that weight."]}, "run_times": {"this_property": ["Our DFT code, r²SCAN single point with density of states (10 atoms, 8×8×8 k-mesh, 18×18×18 k-mesh for the density of states): 12 s on 16 vCPUs (Intel Xeon)."]}}